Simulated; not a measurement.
{"formula": "KLi2BO3", "space_group": "Pnma", "property": "elastic stiffness", "method": {"name": "r²SCAN, from the stresses under strains of about 1% with the atoms relaxed, at 0 K", "program": "dft", "known_error": "In our tests of r²SCAN on semiconductors and insulators without moments, the bulk modulus was typically 6% from the measured one (167 crystals), and the shear modulus 4%, mostly too high (57)."}, "notes": ["The constants are the independent ones, in Voigt's notation, with x along a and y in the plane of a and b.", "The first three moduli are a polycrystal's, as Hill's means of Reuss's and Voigt's bounds, and they give the sound speeds and the Debye temperature. The hydrostatic bulk modulus is a single crystal's, in the limit of zero pressure. The minimum conductivity is Cahill's estimate of what vibrations alone would carry in the same solid fully disordered, at high temperature, and isn't the crystal's.", "An elastically stable crystal can still have unstable vibrations.", "The remaining notes are on the crystal's structure and ground state.", "The gap in r²SCAN is typically 20 to 30% too narrow, by our tests."], "structure": {"cell": {"a": 7.924, "b": 6.382, "c": 6.433}, "sites": [["K", "4c", 0.0061, 0.25, 0.1042], ["Li", "8d", 0.1402, 0.0398, 0.5344], ["B", "4c", 0.3454, 0.25, 0.8292], ["O", "4c", 0.4621, 0.25, 0.9924], ["O", "8d", 0.2111, 0.5597, 0.2571]], "relaxed_in": "r²SCAN", "starting_structure": "a measured one from the Crystallography Open Database"}, "values": {"bulk_modulus_GPa": 52.1, "shear_modulus_GPa": 22.7, "young_modulus_GPa": 59.4, "poisson_ratio": 0.31, "elastically_stable": true, "elastic_constants_GPa": {"C11": 71.9, "C12": 28.9, "C13": 45.5, "C22": 74.3, "C23": 48.6, "C33": 89.8, "C44": 20.9, "C55": 38.4, "C66": 22.0}, "density_g_per_cm3": 2.28, "hydrostatic_bulk_modulus_GPa": 50.6, "bulk_modulus_bounds_GPa": [50.6, 53.6], "shear_modulus_bounds_GPa": [21.5, 23.8], "universal_anisotropy_index": 0.58, "bulk_over_shear_modulus": 2.3, "young_moduli_along_x_y_z_GPa": [48.5, 47.6, 46.3], "linear_compressibilities_along_x_y_z_per_TPa": [9.34, 8.73, 1.68], "longitudinal_sound_speed_km_per_s": 6.01, "transverse_sound_speed_km_per_s": 3.15, "mean_sound_speed_km_per_s": 3.52, "debye_temperature_K": 463, "minimum_lattice_thermal_conductivity_W_per_m_K": 1.3}, "measured": ["Measured: density 2.2 g/cm³ (single crystal, directly measured density).", "Measured: density 2.25 g/cm³ (single crystal, calculated from the measured cell, X-ray diffraction)."], "ground_state": {"method": "r²SCAN", "program": "dft", "energy_above_hull_meV_per_atom": 0, "magnetic_order": "none"}, "run_times": {"this_property": ["r²SCAN relaxation in a fixed cell for the elastic constants, 7 runs (28 atoms, 72 k-points): from 12 s (4 steps) to 23 s (7 steps) on 16 vCPUs (AMD EPYC), summing to 2.2 min."]}}